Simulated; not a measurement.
{"formula": "Fe", "space_group": "P6_3/mmc", "property": "Raman spectrum", "method": {"name": "harmonic modes at Γ, from force constants by displacements in r²SCAN", "program": "The DFT code, with our own scripts for the modes and their symmetries", "known_error": "In our tests on 8 metals, half of 23 measured Raman lines were met within 2.1%, but three were 13 to 15% off; none of those crystals had an imaginary mode at Γ."}, "notes": ["Scattering by magnons is left out.", "A negative frequency is an imaginary one.", "The k-points can move a metal's low modes far: in our tests a denser mesh raised one by half in one metal, and made a large imaginary one real in another.", "The remaining notes are on the crystal's structure and ground state.", "r²SCAN can give a metal moments that are too large, or that the real one lacks, and can choose the wrong order."], "caution": "The crystal's structure or ground state is in some doubt; see the notes after the results.", "structure": {"cell": {"a": 2.531, "c": 4.39}, "sites": [["Fe", "2c", "1/3", "2/3", 0.25]], "relaxed_in": "r²SCAN", "starting_structure": "a calculated one from the Materials Project"}, "values": {"lines_allowed_by_symmetry": 1, "strongest_line_cm-1": null, "strongest_line_percent_of_area": null, "strongest_line_efficiency_1e-9_per_cm_per_sr": null, "total_efficiency_1e-9_per_cm_per_sr": null, "lines": [{"frequency_cm-1": -116, "symmetry": "E2g"}], "optical_modes_by_where_symmetry_allows_them": {"Raman": "E2g", "neither Raman nor infrared": "B1g"}}, "ground_state": {"method": "r²SCAN", "program": "dft", "energy_above_hull_meV_per_atom": 168, "magnetic_order": "ferromagnetic"}, "notes_on_the_results": {"notes": ["There is no first-order Raman line above 50 cm⁻¹. Weaker scattering by pairs of phonons isn't calculated.", "No strongest line or area counts as a value, since the structure is unstable as calculated.", "An imaginary frequency means that in r²SCAN the crystal would distort along that vibration. Moving the atoms along the vibration at 116i cm⁻¹ would lower the space group to Cmcm, or further, depending on how its components are combined.", "Its harmonic spectrum, by frozen waves, has a mode of 121i cm⁻¹ at Γ, so the crystal may distort at 0 K, and all of this is for the undistorted structure. r²SCAN can invent an imaginary mode in a magnetic metal: in our test it gave a stable ferromagnet (hcp Co) a large one, in two programs. But 14% of the modes in its spectrum are imaginary, against 1% in that test.", "The remaining notes are on the crystal's structure and ground state.", "Another structure of this formula, a measured one (COD 9006587) in space group Im-3m, lies 168 meV per atom below the crystal."]}, "run_times": {"this_property": ["r²SCAN finite-difference Γ-point phonons with their ground state (2 atoms, 10,140 k-points, spin-polarised): 45 s on 16 vCPUs (AMD EPYC)."]}}